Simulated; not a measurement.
{"material": "amorphous Ag₁₃Te₈₇", "family": "selector and phase-change alloys", "design": {"base": "Te", "second": "Ag", "second_percent": 13, "third": null, "third_percent": 0, "fourth": null, "fourth_percent": 0}, "nominal_atomic_percent": {"Ag": 13.0, "Te": 87.0}, "method": "One cell of this glass, which learned potentials quenched from the melt and DFT then relaxed. One cell's values scatter about the glass's. The melts were cooled under a load, which was chosen to bring six trial glasses near their measured densities. So fast a quench leaves more disorder than a real glass has, and the composition may really crystallise or unmix. VASP then calculated the cells in r²SCAN+rVV10 at one k-point, without spin. A cell counts as relaxed if no force is over 0.15 eV/Å. A learned potential proposes how the ions follow a strain or a field, and directions in which it slides are pinned. That can leave one cell's modulus a fifth too high. The moduli are Voigt's averages, an upper bound. Neighbours are counted within 0.4 Å of the sum of their covalent radii but not across four-membered rings, and their means are over the atoms. The mean bond length averages each kind of bond's median. The formation energy is from the elements' crystals and molecules, whose runs had their own cutoff and k-meshes, with no correction. The electrons' responses are plain r²SCAN's. The spectrum is of independent electrons on a finer mesh, with the empty bands raised by HSE06's shift. Tauc's line is fitted where α is 100,000 to 400,000 per cm. The index is at 1550 nm, from that spectrum alone. The index leaves out the defects' absorption, below the Tauc gap or under 0.25 eV in r²SCAN. A nearly gapless cell's index can be a fifth from the others'.", "check_against_measurements": {"summary": "Against measurements on chalcogenide films and glasses, this method's mean error, and its root-mean-square error in a change, were: density 3% low and 4% (32 cases, and 1 with no value); Young's modulus 14% low and 20% (32 cases); index 7% high and 11% (18 cases); dielectric constant κ 4% high and 24% (8 cases, and 2 with no value); Tauc gap 22% low and 29% (27 cases). Over amorphous materials of all sorts, they were 1% high and 2% for 50 bond lengths, and 1% high and 13% for 53 coordination numbers. Between like materials the Tauc gap did no better than predicting no change. There were too few cases to judge dielectric constant κ. No formation energy or thermal conductivity was compared.", "properties": {"density": {"bar": "met", "least_change_taken_as_resolved": "10%"}, "Young's modulus": {"bar": "missed, with an error in a change of 20%, against a bar of 13% and 44% for predicting no change", "least_change_taken_as_resolved": "22%"}, "refractive index": {"bar": "missed, with an error in a change of 11%, against a bar of 3.5% and 22% for predicting no change", "least_change_taken_as_resolved": "13%"}, "mean bond length": {"bar": "missed, with an error in a change of 2.7% among films, against a bar of 2% and 22% for predicting no change", "least_change_taken_as_resolved": "4%"}, "mean coordination number": {"bar": "missed, with an error in a change of 13% (15% among films), against a bar of 10% and 69% for predicting no change", "least_change_taken_as_resolved": "17%"}}, "failed": {"Tauc gap, between like materials": "an error in a change of 29%, against a bar of 9% and 24% for predicting no change"}}, "atoms_in_the_cell": {"Ag": 14, "Te": 89}, "density_g_per_cm3": 6.363, "youngs_modulus_gpa": 27.294, "mean_coordination": 3.126, "mean_bond_length_angstrom": 2.913, "formation_energy_ev_per_atom": 0.084, "bulk_modulus_gpa": 25.932, "shear_modulus_gpa": 10.303, "failures": [], "structure_from_the_learned_potential": {"cubic_cell_side_angstrom": 14.804, "positions_angstrom": {"Ag": [[12.021, 11.611, 7.836], [0.706, 13.69, 3.343], [2.647, 10.591, 6.116], [6.96, 11.926, 5.055], [13.11, 9.354, 11.403], [13.035, 5.284, 10.864], [9.366, 3.226, 5.076], [2.03, 6.694, 8.051], [2.323, 12.945, 1.03], [13.87, 0.949, 8.554], [6.301, 0.08, 6.025], [8.07, 6.86, 8.334], [11.097, 7.171, 2.067], [7.244, 10.346, 13.409]], "Te": [[1.574, 8.81, 14.022], [10.794, 7.62, 8.052], [8.145, 3.962, 7.607], [6.338, 0.727, 14.549], [7.246, 12.431, 2.282], [11.783, 12.907, 11.641], [9.993, 3.816, 12.637], [3.197, 8.529, 9.738], [7.734, 2.657, 11.4], [4.753, 11.904, 14.66], [7.716, 7.728, 5.626], [4.152, 9.865, 12.774], [0.59, 11.936, 13.672], [5.311, 10.183, 6.603], [5.121, 5.92, 11.7], [14.793, 13.773, 6.134], [7.8, 12.941, 7.586], [4.754, 3.707, 6.132], [10.627, 7.297, 13.982], [13.979, 7.789, 0.736], [1.266, 4.752, 13.925], [0.76, 9.826, 2.347], [10.43, 3.029, 2.217], [10.66, 3.729, 8.801], [9.149, 13.999, 13.44], [4.783, 1.377, 9.79], [1.003, 14.187, 10.218], [8.389, 4.253, 0.777], [12.569, 4.875, 2.718], [2.458, 1.132, 4.256], [4.774, 4.633, 8.914], [5.256, 9.786, 2.105], [11.234, 12.278, 3.881], [1.042, 2.834, 7.908], [0.814, 8.131, 11.409], [4.93, 13.661, 3.905], [12.033, 8.681, 4.532], [0.217, 7.581, 4.832], [9.681, 10.611, 11.163], [2.467, 5.515, 5.469], [2.266, 13.118, 7.547], [10.077, 14.552, 4.922], [13.655, 11.608, 10.007], [2.272, 2.102, 10.894], [10.159, 14.698, 10.065], [11.247, 7.397, 10.801], [4.503, 13.932, 12.619], [14.674, 14.571, 12.923], [7.727, 1.121, 8.182], [8.682, 0.277, 2.421], [11.827, 1.839, 13.131], [2.65, 11.969, 11.252], [7.245, 9.018, 10.792], [13.464, 2.541, 10.979], [5.584, 11.817, 8.856], [0.744, 5.838, 2.34], [13.925, 11.981, 1.483], [5.24, 7.269, 7.939], [3.665, 1.017, 6.971], [9.675, 10.308, 8.009], [0.146, 2.357, 1.177], [0.395, 2.893, 5.023], [3.205, 7.464, 1.937], [4.461, 1.593, 1.656], [13.275, 0.795, 2.809], [5.776, 3.521, 13.213], [13.515, 11.019, 5.605], [6.622, 5.255, 2.749], [6.955, 8.231, 0.355], [0.49, 9.329, 7.186], [13.288, 5.553, 13.703], [7.952, 6.349, 11.169], [13.034, 5.278, 5.714], [11.83, 2.772, 6.483], [4.265, 7.438, 4.564], [14.431, 5.305, 8.41], [4.196, 4.398, 1.281], [2.115, 5.007, 11.321], [2.911, 11.666, 3.502], [9.032, 9.069, 2.036], [11.796, 14.22, 0.906], [7.065, 1.912, 4.049], [9.449, 10.169, 5.076], [11.639, 14.366, 7.782], [12.133, 9.639, 14.01], [2.086, 0.743, 14.742], [7.526, 12.553, 11.674], [9.348, 11.489, 0.399], [9.227, 5.966, 4.185]]}}, "structure_relaxed_by_dft": {"cubic_cell_side_angstrom": 14.974, "positions_angstrom": {"Ag": [[12.204, 11.792, 7.928], [0.656, 13.871, 3.348], [2.647, 10.781, 6.115], [7.111, 12.059, 5.131], [13.487, 9.42, 11.421], [13.273, 5.36, 10.888], [8.884, 3.523, 5.774], [2.287, 6.553, 8.112], [2.366, 13.288, 1.003], [13.863, 1.355, 9.057], [6.344, 14.908, 6.062], [8.117, 7.34, 8.264], [11.351, 7.322, 2.058], [7.274, 10.727, 13.792]], "Te": [[1.699, 9.015, 14.22], [10.943, 7.653, 8.084], [8.187, 4.357, 8.441], [6.424, 0.618, 14.879], [7.258, 12.489, 2.436], [11.788, 12.835, 11.809], [9.864, 4.07, 12.337], [3.331, 8.419, 9.915], [7.602, 2.521, 11.556], [4.822, 12.178, 14.82], [7.852, 7.894, 5.481], [4.226, 10.159, 12.942], [0.637, 12.18, 13.923], [5.329, 10.237, 6.52], [4.97, 5.884, 11.875], [14.852, 13.719, 6.125], [7.949, 13.041, 7.587], [4.742, 3.533, 6.048], [10.835, 7.356, 14.149], [14.197, 7.959, 0.555], [1.347, 4.835, 14.08], [0.722, 9.981, 2.372], [10.476, 2.922, 2.035], [10.949, 3.983, 8.907], [9.15, 13.989, 13.598], [5.298, 1.252, 9.636], [0.889, 14.457, 10.485], [8.478, 4.221, 0.646], [12.82, 4.972, 2.641], [2.381, 1.145, 4.362], [4.999, 4.504, 8.709], [5.221, 9.957, 2.184], [11.532, 12.489, 4.028], [1.057, 2.794, 8.06], [0.995, 8.1, 11.655], [4.983, 13.783, 3.877], [11.99, 8.633, 4.521], [0.379, 7.546, 4.792], [9.658, 10.486, 11.261], [2.453, 5.502, 5.45], [2.098, 13.198, 7.672], [10.433, 14.723, 5.242], [13.78, 11.797, 10.167], [2.441, 1.995, 10.845], [10.346, 14.833, 10.285], [11.516, 7.588, 10.812], [4.69, 14.278, 12.872], [14.692, 14.785, 13.145], [7.801, 1.214, 8.216], [8.977, 0.422, 2.659], [11.626, 2.138, 13.291], [2.634, 12.263, 11.501], [7.357, 8.788, 10.62], [13.72, 2.645, 11.55], [5.808, 11.75, 8.849], [0.625, 5.908, 2.23], [13.969, 12.074, 1.511], [5.262, 7.293, 7.803], [3.652, 0.88, 7.002], [9.901, 10.41, 8.047], [0.236, 2.448, 1.163], [0.316, 2.932, 5.164], [3.386, 7.576, 1.98], [4.462, 1.666, 1.667], [13.555, 0.771, 2.707], [5.681, 3.539, 13.326], [13.705, 11.008, 5.73], [6.78, 5.266, 2.63], [6.876, 8.439, 0.275], [0.595, 9.276, 7.169], [13.549, 5.705, 13.756], [7.742, 6.781, 12.498], [13.203, 5.349, 5.651], [11.671, 2.962, 6.414], [4.481, 7.291, 4.572], [14.679, 5.358, 8.436], [4.269, 4.462, 1.18], [2.076, 4.957, 11.441], [2.749, 11.911, 3.477], [9.073, 8.984, 1.944], [12.004, 14.424, 0.854], [7.17, 1.918, 4.27], [9.684, 10.272, 5.017], [11.945, 14.617, 8.054], [12.264, 9.745, 13.993], [2.148, 0.852, 14.809], [7.605, 12.552, 11.738], [9.483, 11.593, 0.496], [9.257, 5.85, 4.285]]}}, "run_times": ["melt and quench on the learned potential PET-MAD-S 1.6 (with VASP's single points, to correct its pressure), 6 runs (97 to 104 atoms): 4,966 to 7,530 s each on 4 vCPUs (AMD EPYC).", "r²SCAN+rVV10 relaxation in VASP, 6 runs (97 to 104 atoms): 1,108 to 3,649 s each on 16 vCPUs (AMD EPYC, Intel Xeon).", "a step, with no result, 4 runs: 110 to 197 s each on 16 vCPUs (AMD EPYC, Intel Xeon).", "r²SCAN+rVV10 elastic constants in VASP, 5 runs (97 to 104 atoms): 973 to 2,729 s each on 16 vCPUs (AMD EPYC).", "HSE06 levels in VASP, 4 runs (97 to 104 atoms): 315 to 613 s each on 16 vCPUs (AMD EPYC, Intel Xeon).", "r²SCAN optical spectrum in VASP, 4 runs (97 to 104 atoms): 753 to 981 s each on 16 vCPUs (AMD EPYC, Intel Xeon).", "r²SCAN+rVV10 elastic constants in VASP, with no result: 442 s on 16 vCPUs (AMD EPYC)."]}